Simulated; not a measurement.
{"formula": "Pt0.85Mo0.15Se2", "space_group": "P-3m1", "property": "random alloy", "of": {"alloy": "Pt1-xMoxSe2", "x": 0.15}, "method": {"name": "r²SCAN+rVV10 on a special quasirandom cell of 60 atoms, at 0 K and without the entropy of mixing", "program": "The DFT code, and icet 4.0 for the arrangement", "known_error": "We have no test on such alloys, and in our tests on eight alloys of two metals, the mixing energy missed the measured or fitted one by 17 meV per atom on average, and by 48 in Cu–Au."}, "notes": ["In our tests two codes' mixing energies differed by up to 1.3 meV per atom, which here would be 0.03 eV in the interaction parameter.", "In our tests on metals, r²SCAN made strong magnets' moments 14% too large on average, and gave moments to many that have no magnetic order, which can also shift a mixing energy.", "Without a U, r²SCAN's gap in a compound with moments on an open d shell can be several times too narrow, or missing.", "The cell holds only 3 Mo atoms, so it is a rough stand-in for a random alloy.", "The distances are means over each shared site's 6 nearest atoms.", "The formation energy is relative to fcc Pt, bcc Mo and trigonal Se."], "caution": "Some of these results are doubtful; see the notes after them.", "values": {"mixing_energy_meV_per_atom": 30.5, "interaction_parameter_eV_per_shared_site": 0.717, "formation_energy_eV_per_atom": -0.421, "net_spin_moment_μB_per_atom": 0.0, "mean_sizes_of_spin_moments_in_atomic_spheres_μB": {"Mo": 0.93}, "density_g_per_cm3": 8.65, "volume_Å3_per_atom": 21.63, "volume_above_vegards_law_percent": 2.1, "mean_nearest_neighbour_distances_Å": {"Pt–Se": 2.51, "Mo–Se": 2.59}}, "structure": {"cell": {"a": 3.678, "c": 5.538}, "sites": [[{"Pt": 0.85, "Mo": 0.15}, "1a", 0, 0, 0], ["Se", "2d", "1/3", "2/3", 0.2444]], "relaxed_in": "r²SCAN+rVV10", "starting_structure": "one between the relaxed PtSe2 and MoSe2, both begun in the structure of PtSe2, which is a measured one from the Crystallography Open Database"}, "ground_state": {"method": "r²SCAN+rVV10", "program": "dft", "energy_above_hull_meV_per_atom": 69}, "notes_on_the_results": {"notes": ["MoSe2 keeps this space group, but differs much from PtSe2 in its atoms' places or its cell's shape, and the mixing energy and Vegard's law are taken from that form.", "By a learned potential, MoSe2 would distort in this structure and gain 105 meV per atom. Its energy and volume leave that out, while the alloy's cell was free to distort, so the mixing energy may be too low, and the departure from Vegard's law may be the distortion's.", "Among measured and predicted phases the hull is of PtSe2 (P-3m1) and MoSe2 (R3m), and lies 39 meV per atom below those end members.", "The mixing energy takes the end members on the cell's own k-points, and would be 30.5 meV per atom with them on their usual meshes. In our tests on small cells of metals, the k-points left errors of up to 4 meV per atom in the mixing energy.", "The cell's spins were started in the antiferromagnetic order that was found for MoSe2. No other start was tried, so a lower state may exist, and a real alloy's spins may be disordered. The mixing energy is taken from each end member's own lowest state, which for PtSe2 has no moments.", "Of its spins, 1 of the 3 on Mo ended reversed.", "Two Mo atoms in the cell lie only 2.95 Å apart, against 3.53 for the nearest two of Pt, so its values may be those of bonded pairs.", "The structure is the supercell's average, in PtSe2's symmetry, and the atoms lie up to 0.48 Å from its sites. A learned potential took the relaxation's first steps, and DFT finished it."]}, "run_times": {"this_property": ["r²SCAN+rVV10 single point, 4 runs (3 atoms): from 4 s (700 k-points, light settings) to 6 s (700 k-points, spin-polarised, light settings) on 4 vCPUs, summing to 21 s.", "r²SCAN+rVV10 relaxation, 3 runs (3 atoms): from 8 s (288 k-points, 8 steps) to 38 s (3,888 k-points, 6 steps) on 4 vCPUs (Intel Xeon), summing to 65 s.", "r²SCAN+rVV10 single point with band energies, 3 runs (3 atoms, 864 k-points): from 6 s (bands at 14 k-points) to 18 s (bands at 1,251 k-points) on 4 vCPUs, summing to 34 s.", "r²SCAN+rVV10 single point with density of states (3 atoms, 2,673 k-points): 13 s on 4 vCPUs (Intel Xeon 6975P-C).", "r²SCAN+rVV10+SOC single point with density of states (3 atoms, 2,673 k-points): 25 s on 4 vCPUs (Intel Xeon 6975P-C).", "r²SCAN+rVV10+SOC single point with band energies (3 atoms, 2,673 k-points, bands at 11 k-points): 55 s on 4 vCPUs (Intel Xeon Platinum 8259CL).", "The learned potential PET-MAD, first guess at the structure, which DFT may not use (3 atoms): 15 s on 4 vCPUs (AMD EPYC).", "r²SCAN+rVV10 single point, 11 runs: from 6 s (3 atoms, 576 k-points, spin-polarised, light settings) to 13 s (6 atoms, 243 k-points, spin-polarised, light settings) on 4 vCPUs (Intel Xeon), summing to 1.7 min.", "r²SCAN+rVV10 single point, 7 runs: from 3 s (6 atoms, 288 k-points, spin-polarised, light settings) to 9.4 min (60 atoms, 80 k-points, spin-polarised) on 16 vCPUs, summing to 11 min.", "r²SCAN+rVV10 relaxation, 5 runs (3 atoms): from 9 s (288 k-points, 5 steps) to 19 s (288 k-points, spin-polarised, 8 steps) on 4 vCPUs (Intel Xeon), summing to 71 s.", "r²SCAN+rVV10 relaxation, 5 runs: from 9 s (3 atoms, 726 k-points, spin-polarised, 7 steps) to 18 min (60 atoms, 36 k-points, spin-polarised, 7 steps) on 16 vCPUs, summing to 19 min.", "r²SCAN+rVV10 single point with band energies, 4 runs (spin-polarised): from 59 s (6 atoms, 2,000 k-points, bands at 452 k-points) to 27 min (60 atoms, 80 k-points, bands at 126 k-points) on 16 vCPUs (Intel Xeon), summing to 59 min.", "The learned potential PET-OMat, relaxations of the shaken end members, with the choice of their supercell (60 atoms): 2.7 min on 4 vCPUs (AMD EPYC).", "icet and the learned potential PET-OMat, search for a special quasirandom structure, and its relaxation to start DFT from (60 atoms): 1.8 min on 4 vCPUs (AMD EPYC).", "r²SCAN+rVV10 relaxation, with its SCF unconverged (60 atoms, 36 k-points, spin-polarised, 1 step): 7.7 h on 16 vCPUs (Intel Xeon).", "r²SCAN+rVV10 relaxation, unconverged (60 atoms, 36 k-points, spin-polarised, 6 steps): 4.5 h on 32 vCPUs (AMD EPYC).", "Together these used 293 vCPU-hours.", "Of these, the runs added for a random alloy's supercell (methods run: r²SCAN+rVV10, a learned potential) used 293 vCPU-hours.", "A calculation may also rest on runs that weren't added for it.", "Its runs, timed or not, include those on its pure end members."]}}